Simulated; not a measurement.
{"film": "CoAl", "face": "CoAl(110)", "precursor": "CoCl2", "co_reactants": ["Al(CH3CH(CH2)CH3)3"], "abbreviations": {"CH3CH(CH2)CH3": "isobutyl, C4H9"}, "about": "A calculated cycle of thermal atomic layer deposition (ALD), in growth on one face of the film itself, so it says nothing of nucleation on another material. Its values are calculated, and use a measurement only where they say so. The precursor and the process may never have been tried, and volatility wasn't calculated. * marks an adsorbed species, (g) a gas and (s) a solid. Formulas show which atoms are joined, and no multiple bonds.", "caveat": "In rev-vdW-DF2's tests of this slab with Cl, CO and an adatom, a finer k-mesh than the energies' moved an energy of adsorption by up to 0.02 eV (0.8%), a wider cell (where the site was the same) by 0.006 eV (0.3%), and more held layers by 0.04 eV (1.9%), where the percentages are of those energies' mean size. The clean slab has no moment in rev-vdW-DF2, but r²SCAN+rVV10 has a magnetic state that is 41 meV an atom lower, which isn't used.", "series": ["Thermal ALD on CoAl(110) with Al(CH3CH(CH2)CH3)3, in which the metal's precursor changes", "Thermal ALD on CoAl(110) from CoCl2, in which the co-reactant changes", "Thermal ALD from CoCl2 and Al(CH3CH(CH2)CH3)3, in which the film or its face changes"], "conditions": "CoCl2 at 10 Pa for 2 s, then Al(CH3CH(CH2)CH3)3 at 100 Pa for 10 s, each followed by 5 s in vacuum. Single CoCl2 units are in equilibrium with larger molecules, which are taken to land as such units with no barrier.", "method": {"slab": "The slab was cut from the crystal at rev-vdW-DF2's lattice (a = 2.839 Å), and is 6.2 Å thick, with its lowest 50% of atoms held and Al and Co outermost. It's the face that NiAl and RhAl have lowest in rev-vdW-DF2, and its surface energy is 5% above that of CoAl's own lowest, (210), at the middle of the film's range of chemical potentials.", "dft": "Plane-wave PAW DFT in our DFT code. Each adsorbed fragment and each step was calculated alone on a slab about 11 to 14 Å wide. Learned potentials proposed poses and paths, and rev-vdW-DF2 gave the structures and the adsorbates' harmonic vibrations. r²SCAN+rVV10, optB88-vdW and RPBE are single points on those. optB88-vdW is close kin to rev-vdW-DF2, so their agreement shows little. RPBE has no dispersion, and can leave a molecule unbound on those structures, which acts as a false barrier to its landing, so its kinetics means little for bulky precursors. r²SCAN+rVV10 would make this slab a magnet, so for states with a moment it ran without spin, and rev-vdW-DF2's change with spin was added. ", "network": "The steps were listed by rule: the loss of each ligand, the scissions of small fragments, chosen transfers of H and of ligands, and the ways to volatile products. A step outside that list may be faster. A metal complex or silane that any of our cycles doses is taken only in the pose in which it lands, even where a step makes it on the face. Some have a form that is lower by 0.2 to about 2 eV, so such a step can be far too slow. A larger ligand breaks down only by the one or two routes that a rough search with the learned potential PET-MAD found easiest, and takes H in one order. That choice matters: for one Ru precursor, adding other cycles' carbon fragments cut the growth 7 to 600 times, and the precursor's own deposition thousands of times. The co-reactant by itself runs on all this cycle's steps, which depend on the precursor's ligands, so its own deposit, and whether growth counts as self-limited, can differ greatly between cycles on one face.", "rates": "Harmonic transition-state theory, on the adsorbates' own modes less a saddle's lowest, with those under 50 cm⁻¹ raised to that, and ideal gases with their full entropy. There's no tunnelling, and equivalent paths count once. Diffusion and a molecule's landing in its adsorbed state are assumed to have no barrier. An atom joins or leaves a solid, with no barrier, as a bare adatom. On a flat face a lone one usually lies well above the solid, so the last ligand may leave more easily at a real step or island. A metal atom can also do so with one of the face's O, as at a kink, and in a further run with one halogen. Either can give etching, which may or may not be real. Where DFT's layers of a compound film's own elements, or of Al or Zn, gather into islands, atoms also pass straight between those and the solids, which can speed etching as well as growth, though a step's values are a lone adatom's. Other atoms first have to leave theirs.", "simulation": "Our own mean-field rate equations, with 15 sites a nm² and nothing fitted to measurements, ran from the clean face for up to 100 cycles. Residues can go on building up for thousands, so even a growth that isn't marked as still changing may later fall, or stop. By-products never return, one with a metal, Si or B but no C or H leaves no faster than its vapour pressure in that functional allows (where it isn't also a reactant, and the calculated solids and 100 Pa of O2 can make it up; RPBE's is often many powers of ten above the others', and can give false etching), and the face keeps its structure. In a cycle, residues stay on top and block the face, and a solid that their chemical potentials favour is only noted. The precursor was also run by itself, on the steps that all its cycles on this face share, and once more with its metal's carbides, nitrides, oxides and phosphides free to grow and one atomic layer of the film within reach. Any carbon of its own can also become graphite, with no barrier, in a third such run, and in no other. In those three its own O, and its N except on a nitride, are crowded as its other fragments are. No other solid has a surface of its own, so the model can miss the growth of an oxide that ends a real window. The cycles ended sooner only where they repeated exactly, or were very slow to integrate. Any others are marked as still changing if their deposit varied by over 5% plus 0.005 atoms a nm² in the last 30, unless they swing. A swing's mean can depend on the time steps. The metal and each calculated compound of the film's two elements can grow, with no barrier to nucleation or to mixing, though a bare metal atom reaches a compound only through its pure solid, and one atomic layer of the earlier film can react in each cycle, or in the whole of a reactant's run by itself. Many windows rest on that depth. Bare foreign adatoms that are under 1e-20 a site name no solid, unless the face also holds islands of them, or bare carbon chains.", "crowding": "A fragment's binding weakens as in DFT's layers of it, or of one with the same two or more atoms other than H, and steeply beyond the densest, which a small cell can make too sharp for a large ligand. Any other, and NH3, is raised by the layer's spreading pressure times its van der Waals footprint, and if it's volatile by at most its binding. Any attraction in DFT's layers is left out, unless single atoms gather into islands. A gas with a calculated vapour pressure counts as volatile above 1e-4 Pa, a sharp switch that can itself start or stop the growth. Only this cycle's own layers lend their curves, so another cycle on this face may crowd the same fragment differently. A molecule that may lie on top of the layer takes almost no room, so one that evaporates slowly can pile up past a layer. A metal complex's saddle is raised as its reactants are, and any other by the mean of its two sides. There are no hydrogen bonds between unlike species, so NH3 and H2O are hindered too much. In 5678 of our rev-vdW-DF2 calculations of a fragment or a saddle in a layer of another, made after this rule was chosen, the mean rise was 0.52 eV, and 0.80 eV by this rule, whose mean error was 0.50 eV (77% of the rises' mean size). 40% of those layers were of O, CO, Cl or F, and 75% on pure metals. A full layer can jam, since a step's products need their whole size in it, which can give a false lack of growth. Growth can be very sensitive to those sizes: making one residue 7% smaller cut one cycle's a hundredfold, and giving fragments that differ only in H their own sizes, in place of one, moved some onsets by over 200 K, in several functionals alike. The model also assumes that H crowds only H, that bare metal atoms crowd only each other, that a co-reactant's own O, N, halogen, Si, B, Al or Zn species crowd only each other (but for O beside a halide or oxide precursor), and that all the rest crowd each other. In DFT's layers those groups do crowd each other. The assumption stands in for a real layer's defects and for reactions on top of it, so the groups' amounts can add up to more than a real face holds. One further run has a single group. Where a layer was calculated in two cells, and its lone fragment binds more strongly in the wider one than in the narrower, that gain is left out, as is any smaller repulsion."}, "checks_against_measurements": ["This model missed our pass mark against published processes (70% of each outcome right, and temperatures within 50 K, better than guessing their median and 75% in order). So did an earlier version, whose cases guided its changes. It ran at its own doses, on flat faces, and is fitted to no case, but wasn't built blind to any. Growth counted, self-limited or not, at any temperature that the paper tried, unless one foreign solid stayed favoured. The figures are rev-vdW-DF2's. Its new cases are too few for a pass. Of 6 processes that grew the metal, it grew it in 3, but all of those are just old cases with one more dose. In 6 that grew an oxide or a nitride, it grew no metal, but nothing else either. For 7 precursors, its temperatures of decomposition were a mean 219 K from the published ones (42% of the absolute temperature; +162 K with its sign), or 120 K (23%; +40 K) if their carbon can become graphite, against 85 K for guessing their median. Many of the published ones are only upper bounds, and one is disputed. On the old cases, which are no test of the changes, it grew the metal in 19 of the 24 that did (RPBE in 4, and rev-vdW-DF2 in 2 if every adsorbate crowds every other), and wrongly in 3 of the 11 that didn't. It was off by 78 K (16%; +58 K) in 18 lowest reported temperatures of growth, against 47 K for guessing, and by 267 K (50%; +255 K) in 8 of decomposition, or 126 K (24%; +37 K) with graphite, against 86 K. Temperatures outside 50 to 650 °C count as those ends, and without graphite 9 of the 15 precursors didn't decompose below 650 °C. Most of the processes that grew the metal burn the ligands of Ru, Rh or Ir, and none confirms the model's growth from a chloride, or of a silicide or an aluminide.", "Against the tabulated enthalpies of 26 whole reactions of 12 precursors (halides, carbonyls and RuO₄), for each molecule of precursor, the mean absolute error was 1.57 eV (47% of the mean size) in rev-vdW-DF2, 1.59 (47%) in r²SCAN+rVV10, 1.94 (57%) in optB88-vdW and 1.76 (52%) in RPBE. Every one was too far uphill in every method, so the methods' spread doesn't show this error. VASP repeated three of them in all but RPBE, and was a further 0.05 to 0.36 eV uphill (2% to 13% of the error). In rev-vdW-DF2, 93 differences between them of over 0.3 eV (5.1 on average) were 15% off, and 95% had the right sign. So rev-vdW-DF2 missed our pass mark (0.5 eV and 15%). For 3 that burn two precursors' ligands, the mean absolute error was 5.53 eV (8.9% of the mean size) in rev-vdW-DF2, 4.46 (7.1%) in r²SCAN+rVV10, 5.67 (9.1%) in optB88-vdW and 4.88 (7.8%) in RPBE. So rev-vdW-DF2 missed our pass mark (the same).", "Against 15 barriers of small molecules on Ru, Rh, Ir and NiAl, derived from measurements (three are those of functionals that match molecular beams, one of them RPBE), the mean absolute error was 0.41 eV (46% of the mean size) in rev-vdW-DF2, 0.50 (55%) in r²SCAN+rVV10, 0.35 (39%) in optB88-vdW and 0.16 (18%) in RPBE. On average rev-vdW-DF2 put the 7 from the gas 0.56 eV (77%) too low, the 5 splittings on the surface 0.29 eV (31%) too low and the 3 recombinations 0.28 eV (22%) too high. In rev-vdW-DF2, 29 differences between them of over 0.2 eV (0.87 on average) were 58% off, and 86% had the right sign. So rev-vdW-DF2 missed our pass mark (0.2 eV and 25%, with differences under 50% off and 85% right in sign). RPBE met it. Trends between faces are barely tested. No measured case had a halogen, a precursor or a large ligand, or was on Mo or a silicide.", "Against 9 binding energies of H, O and small molecules on Ru, Rh and Ir, derived from measurements, the mean absolute error was 0.33 eV (29% of the mean size) in rev-vdW-DF2, 0.49 (43%) in r²SCAN+rVV10, 0.33 (29%) in optB88-vdW and 0.29 (25%) in RPBE. In rev-vdW-DF2, all of them were too strong. RPBE's error is mostly that of NH₃ and two alkanes, which it binds too weakly or not at all. In rev-vdW-DF2, 7 differences between them of over 0.2 eV (0.61 on average) were 25% off, and 100% had the right sign. So rev-vdW-DF2 missed our pass mark (0.2 eV and 25%, with differences under 50% off and 85% right in sign). Trends between faces are barely tested. No measured case had a halogen, a precursor or a large ligand, or was on Mo or a compound."], "this_network": {"fragments": 55, "steps": {"with a saddle": 67, "with no saddle on their lowest proposed path": 8, "with an estimated top": 2, "dropped, since a fragment of theirs falls apart by itself": 1}, "layers": 11}, "how_steps_are_given": "Each functional's list is the reaction energy and the barrier (electronic, in eV), and log10 of the rate constant per second at 200, 300 and 400 °C. All are for the bare face, and count from reactants that lie apart, so crowding changes them. A rate is the constant times each reactant's coverage, and a landing's is for one site at its dose's pressure. The bonds and the prefactor are rev-vdW-DF2's, and the prefactor goes with the electronic barrier at 300 °C. The lists of fastest steps rank only scissions, chosen transfers and desorption, and not additions or most other reverse steps, which may be faster.", "cycle": {"simulation": "rev-vdW-DF2's at 150 °C", "outcome": "self-limited growth, off the film's composition, with solid C favoured", "its last cycle's balance for each Co atom, to two figures, without traces but with side reactions, which an endless supply of gas can make huge": "1.3 Al(CH3CH(CH2)CH3)3(g) + 0.49 [CoCl2]2(g) → Co(s) + 0.8 Al(CH3CH(CH2)CH3)2Cl(g) + 0.35 Al(CH3CH(CH2)CH3)Cl2(g) + 0.17 AlCl3(g) + 2 CH3C(CH2)CH3(g) + 1.1 H2(g)", "route": "One closed route along that cycle's net flows, for one unit of Co. Others run beside it, so its net reaction needn't be the balance.", "net": {"reaction": "Al(CH3CH(CH2)CH3)3(g) + 1/2 [CoCl2]2(g) → Co(s) + Al(CH3CH(CH2)CH3)Cl2(g) + 2 CH3C(CH2)CH3(g) + H2(g)", "electronic energy, and free energy at 200, 300 and 400 °C with each gas at 1 bar, in eV": {"rev-vdW-DF2": [-1.55, -3.51, -3.86, -4.21], "r²SCAN+rVV10": [-0.92, -2.89, -3.23, -3.59], "optB88-vdW": [-1.45, -3.41, -3.76, -4.11], "RPBE": [-1.65, -3.61, -3.96, -4.31]}, "agreement": "The functionals agree on the sign at 300 °C, where they differ by up to 0.73 eV, or 20% of its mean size.", "by_other_methods": {"about": "Enthalpy at 298 K, partly from measurement. The gases and the solid's free atoms are in each method, in Gaussians, with rev-vdW-DF2's vibrations. The atoms condense by their elements' measured enthalpies of sublimation (CRC Handbook, 2000), and a compound forms from its elements in rev-vdW-DF2. It has no spin–orbit coupling, whose lowering of a heavy atom would put deposition further downhill. No rate or simulation uses it. Against the tabulated enthalpies of 12 reductions of gaseous halides and oxides by H₂, the mean absolute error was 0.46 eV (20% of the mean size) in ωB97M-V, 0.55 (23%) in ωB97M(2) and 0.35 (15%) in CCSD(T). So ωB97M-V missed our pass mark (0.5 eV and 15%). On the 26 reactions by which the slabs' methods were checked, the mean absolute error was 0.72 eV (21% of the mean size) in ωB97M-V, 0.85 (25%) in ωB97M(2) and 0.32 (9.4%) in CCSD(T). On the 3 that burn ligands, the mean absolute error was 1.68 eV (2.7% of the mean size) in ωB97M-V, 1.68 (2.7%) in ωB97M(2) and 0.32 (2.1%) in CCSD(T) (on the 1 that gave a value). No scored case had Rh or Ir. The double hybrid ωB97M(2) can break down on Ni and Co complexes: it gives 4.0 eV for Ni(CO)4 → Ni + 4 CO, over twice CCSD(T)'s 1.9. No scored case had Co.", "enthalpy_at_25_°C_eV": {"ωB97M-V": -1.18, "ωB97M(2)": -1.06}}}, "doses": [{"dose": "CoCl2", "sum": "Al(CH3CH(CH2)CH3)* + 1/2 [CoCl2]2(g) → Co(s) + Al(CH3CH(CH2)CH3)Cl2(g)", "steps": [{"step": "[CoCl2]2(g) → 2 CoCl2*", "times": "1/2", "rev-vdW-DF2": [-4.54, 0.0, 3.7, 3.6, 3.3], "r²SCAN+rVV10": [-3.42, 0.0, 3.7, 3.5, 2.7], "optB88-vdW": [-4.41, 0.0, 3.7, 3.6, 3.1], "RPBE": [-2.47, 0.0, 3.1, 1.4, 0.1]}, {"step": "CoCl2* → CoCl* + Cl*", "note": "Its lowest proposed path had no saddle. Any further barrier is the height of a pose on that path over the lowest one.", "rev-vdW-DF2": [-0.54, 0.06, 13.0, 13.1, 13.1], "r²SCAN+rVV10": [11.3, 11.8, 12.2], "optB88-vdW": [-0.54, 0.02, 13.0, 13.1, 13.1], "RPBE": [-0.81, 0.0, 13.0, 13.1, 13.1], "log10_prefactor": 13.6}, {"step": "CoCl* → Co* + Cl*", "rev-vdW-DF2": [-0.03, 0.44, 7.5, 8.4, 8.9], "r²SCAN+rVV10": [-0.05, 0.41, 7.9, 8.6, 9.2], "optB88-vdW": [0.03, 0.47, 7.2, 8.1, 8.7], "RPBE": [0.27, 0.76, 4.2, 5.6, 6.6], "bonds_at_the_saddle": "Co–Cl 2.59 Å", "log10_prefactor": 12.2}, {"step": "Al(CH3CH(CH2)CH3)* + Cl* → Al(CH3CH(CH2)CH3)Cl*", "rev-vdW-DF2": [0.22, 0.39, 8.4, 9.1, 9.6], "r²SCAN+rVV10": [0.45, 7.7, 8.5, 9.1], "optB88-vdW": [0.16, 0.35, 8.8, 9.5, 9.9], "RPBE": [8.1, 8.9, 9.4], "bonds_at_the_saddle": "Al–Cl 2.59 Å", "log10_prefactor": 12.5}, {"step": "Al(CH3CH(CH2)CH3)Cl* + Cl* → Al(CH3CH(CH2)CH3)Cl2*", "note": "Its lowest proposed path had no saddle. Any further barrier is the height of a pose on that path over the lowest one.", "rev-vdW-DF2": [0.36, 0.36, 9.6, 10.3, 10.7], "r²SCAN+rVV10": [0.56, 0.56, 7.5, 8.5, 9.2], "optB88-vdW": [0.26, 0.26, 10.6, 11.1, 11.5], "RPBE": [0.46, 0.46, 8.6, 9.4, 10.0], "log10_prefactor": 13.4}, {"step": "Al(CH3CH(CH2)CH3)Cl2* → Al(CH3CH(CH2)CH3)Cl2(g)", "rev-vdW-DF2": [2.01, 2.01, -3.3, 0.4, 3.0], "r²SCAN+rVV10": [2.18, 2.18, -5.0, -1.1, 1.7], "optB88-vdW": [2.06, 2.06, -3.7, 0.0, 2.6], "RPBE": [0.5, 0.5, 12.9, 13.1, 13.1], "log10_prefactor": 18.1}, {"step": "Co* → Co(s)", "note": "r²SCAN+rVV10's energy is left out, since the adatom's borrowed change with spin wouldn't cancel against the solid's own. That functional's simulation still uses it.", "reaction_energy_eV": {"rev-vdW-DF2": -0.96, "optB88-vdW": -0.91, "RPBE": -0.7}}]}, {"dose": "Al(CH3CH(CH2)CH3)3", "sum": "Al(CH3CH(CH2)CH3)3(g) → Al(CH3CH(CH2)CH3)* + 2 CH3C(CH2)CH3(g) + H2(g)", "steps": [{"step": "Al(CH3CH(CH2)CH3)3(g) → Al(CH3CH(CH2)CH3)3*", "rev-vdW-DF2": [-1.84, 0.0, 4.8, 4.7, 4.7], "r²SCAN+rVV10": [-2.13, 0.0, 4.8, 4.7, 4.7], "optB88-vdW": [-1.87, 0.0, 4.8, 4.7, 4.7], "RPBE": [0.48, 0.48, -6.2, -5.3, -4.7]}, {"step": "Al(CH3CH(CH2)CH3)3* → Al(CH3CH(CH2)CH3)2* + CH3CH(CH2)CH3*", "note": "Its lowest proposed path had no saddle. Any further barrier is the height of a pose on that path over the lowest one.", "rev-vdW-DF2": [-0.83, 0.0, 13.0, 13.1, 13.1], "r²SCAN+rVV10": [-0.94, 0.0, 13.0, 13.1, 13.1], "optB88-vdW": [-0.76, 0.0, 13.0, 13.1, 13.1], "RPBE": [-0.82, 0.0, 12.9, 12.9, 12.8], "log10_prefactor": 13.1}, {"step": "Al(CH3CH(CH2)CH3)2* → Al(CH3CH(CH2)CH3)* + CH3CH(CH2)CH3*", "rev-vdW-DF2": [-0.32, 0.22, 10.0, 10.6, 10.9], "r²SCAN+rVV10": [-0.43, 9.8, 10.4, 10.8], "optB88-vdW": [-0.13, 0.32, 9.0, 9.7, 10.2], "RPBE": [-0.63, 0.02, 12.2, 12.4, 12.4], "bonds_at_the_saddle": "Al–C 2.47 Å", "log10_prefactor": 12.5}, {"step": "CH3CH(CH2)CH3* → CH3C(CH2)CH3* + H*", "times": "2", "rev-vdW-DF2": [-0.64, 0.17, 11.3, 11.4, 11.5], "r²SCAN+rVV10": [-0.73, 0.14, 11.6, 11.7, 11.7], "optB88-vdW": [-0.54, 0.26, 10.3, 10.6, 10.8], "RPBE": [-0.38, 0.39, 8.9, 9.4, 9.8], "bonds_at_the_saddle": "C–H 1.47 Å", "log10_prefactor": 12.9}, {"step": "CH3C(CH2)CH3* → CH3C(CH2)CH3(g)", "times": "2", "rev-vdW-DF2": [1.22, 1.22, 5.2, 7.4, 8.9], "r²SCAN+rVV10": [1.47, 1.47, 2.5, 5.2, 7.1], "optB88-vdW": [1.1, 1.1, 6.4, 8.4, 9.8], "RPBE": [0.08, 0.08, 13.0, 13.1, 13.1], "log10_prefactor": 18.1}, {"step": "2 H* → H2*, with no saddle by assumption", "note": "Many starts of H2* fell apart as they relaxed on the learned potential PET-MAD, so the simulation lets it split and rejoin with no saddle, beside any path that has one. DFT didn't test that.", "reaction_energy_eV": {"rev-vdW-DF2": 1.43, "r²SCAN+rVV10": 1.67, "optB88-vdW": 1.3, "RPBE": 1.2}}, {"step": "H2* → H2(g)", "rev-vdW-DF2": [0.04, 0.04, 11.6, 11.5, 11.4], "r²SCAN+rVV10": [0.04, 0.04, 11.7, 11.6, 11.5], "optB88-vdW": [0.05, 0.05, 11.5, 11.4, 11.3], "RPBE": [0.0, 0.0, 12.1, 11.9, 11.8], "log10_prefactor": 11.9}]}]}, "competing_reactions": {"fastest_steps_of_each_reactant_and_ligand": {"CoCl2*": [{"step": "CoCl2* → CoCl* + Cl*", "values": "as above"}, {"step": "CoCl2* + Al* → AlCl* + CoCl*", "note": "Its top is the highest of several saddles.", "rev-vdW-DF2": [-1.04, 0.05, 12.3, 12.4, 12.4], "r²SCAN+rVV10": [0.11, 11.6, 11.8, 12.0], "optB88-vdW": [-1.12, 0.02, 12.5, 12.6, 12.6], "RPBE": [-1.73, 0.0, 13.0, 13.1, 13.1], "bonds_at_the_saddle": "Co–Cl 2.16 Å, Cl–Al 3.11 Å", "log10_prefactor": 12.8}, {"step": "Al(CH3CH(CH2)CH3)3* + CoCl2* → Al(CH3CH(CH2)CH3)3Cl* + CoCl*", "note": "Its top isn't a converged saddle, but is held where a learned potential's was.", "rev-vdW-DF2": [0.02, 0.02, 12.2, 12.1, 12.1], "r²SCAN+rVV10": [10.5, 10.8, 11.0], "optB88-vdW": [-0.19, 0.0, 12.3, 12.3, 12.2], "RPBE": [-0.49, 0.0, 11.7, 11.8, 11.8], "log10_prefactor": 12.3}, {"step": "CoCl2* → CoCl2(g)", "rev-vdW-DF2": [3.05, 3.05, -14.4, -8.9, -5.1], "r²SCAN+rVV10": [2.42, 2.42, -7.7, -3.4, -0.4], "optB88-vdW": [2.95, 2.95, -13.3, -8.0, -4.3], "RPBE": [1.76, 1.76, -0.7, 2.4, 4.6], "log10_prefactor": 17.9}], "Al(CH3CH(CH2)CH3)3*": [{"step": "Al(CH3CH(CH2)CH3)3* → Al(CH3CH(CH2)CH3)2* + CH3CH(CH2)CH3*", "values": "as above"}, {"step": "Al(CH3CH(CH2)CH3)3* + CoCl2* → Al(CH3CH(CH2)CH3)3Cl* + CoCl*", "values": "as above"}, {"step": "Al(CH3CH(CH2)CH3)3* → Al(CH3CH(CH2)CH3)3(g)", "rev-vdW-DF2": [1.84, 1.84, -0.7, 2.8, 5.2], "r²SCAN+rVV10": [2.13, 2.13, -3.8, 0.2, 3.0], "optB88-vdW": [1.87, 1.87, -1.0, 2.5, 5.0], "RPBE": [-0.48, 0.0, 13.0, 13.1, 13.1], "log10_prefactor": 18.9}], "CH3CH(CH2)CH3*": [{"step": "CH3CH(CH2)CH3* → CH3C(CH2)CH3* + H*", "values": "as above"}, {"step": "CH3CH(CH2)CH3* → CH3CH(CH)CH3* + H*", "rev-vdW-DF2": [-0.47, 0.25, 11.0, 11.3, 11.6], "r²SCAN+rVV10": [-0.59, 0.3, 10.5, 11.0, 11.3], "optB88-vdW": [-0.38, 0.29, 10.6, 11.0, 11.4], "RPBE": [-0.39, 10.7, 11.1, 11.4], "bonds_at_the_saddle": "C–H 1.65 Å", "log10_prefactor": 13.6}]}, "the_precursor_alone": {"about": "One dose and purge of the precursor on the clean face at 400 °C, in rev-vdW-DF2's simulation.", "gases_given_off_less_taken_up_per_nm2": {"CoCl2(g)": -19, "Cl2(g)": 12, "AlCl3(g)": 7.5, "[CoCl2]2(g)": -4.4}, "left_on_each_nm2": {"Cl*": 8.8, "Co*": 0.31}, "doubt": "For its gases to leave at 400 °C, the model's crowding has to weaken their binding: Cl2's by at least 2.5 eV. On a real face they may stay, or react in another way.", "one_of_its_routes": "CoCl2(g) → Co(s) + Cl2(g)", "steps": [{"step": "CoCl2(g) → CoCl2*", "rev-vdW-DF2": [-3.05, 0.0, 1.3, 2.7, 3.5], "r²SCAN+rVV10": [-2.42, 0.0, 2.1, 3.2, 3.7], "optB88-vdW": [-2.95, 0.0, 1.7, 3.0, 3.6], "RPBE": [-1.76, 0.0, 3.7, 3.8, 3.8]}, {"step": "CoCl2* → CoCl* + Cl*", "values": "as above"}, {"step": "CoCl* → Co* + Cl*", "values": "as above"}, {"step": "2 Cl* → Cl2(g)", "note": "No minimum was found for Cl2*, whose pieces stand for it.", "rev-vdW-DF2": [4.8, 4.8, -34.6, -25.8, -19.7], "r²SCAN+rVV10": [5.37, 5.37, -40.6, -30.8, -23.9], "optB88-vdW": [4.77, 4.77, -34.2, -25.5, -19.4], "RPBE": [3.88, 3.88, -24.8, -17.8, -12.8], "log10_prefactor": 16.4}, {"step": "Co* → Co(s)", "values": "as above"}]}, "by_thermodynamics": {"about": "Each reactant's most favourable overall reaction by itself or with the film, whatever its rate, among the calculated solids and this network's gases, by rev-vdW-DF2's free energy at 300 °C.", "CoCl2": {"reaction": "4/3 CoAl(s) + [CoCl2]2(g) → 4/3 AlCl3(s) + 10/3 Co(s)", "electronic energy, and free energy at 200, 300 and 400 °C with each gas at 1 bar, in eV": {"rev-vdW-DF2": [-5.51, -4.16, -3.89, -3.63], "r²SCAN+rVV10": [-5.02, -3.66, -3.4, -3.13], "optB88-vdW": [-5.7, -4.35, -4.08, -3.82], "RPBE": [-3.3, -1.94, -1.68, -1.41]}, "agreement": "The functionals agree on the sign at 300 °C, where they differ by up to 2.40 eV, or 74% of its mean size."}, "Al(CH3CH(CH2)CH3)3": {"reaction": "Al(CH3CH(CH2)CH3)3(g) → 1/4 Al4C3(s) + 9/2 C(s) + 27/4 CH4(g)", "electronic energy, and free energy at 200, 300 and 400 °C with each gas at 1 bar, in eV": {"rev-vdW-DF2": [-2.94, -6.81, -7.52, -8.21], "r²SCAN+rVV10": [-3.08, -6.95, -7.65, -8.34], "optB88-vdW": [-2.96, -6.83, -7.54, -8.23], "RPBE": [-3.07, -6.94, -7.64, -8.34]}, "agreement": "The functionals agree on the sign at 300 °C, where they differ by up to 0.13 eV, or 2% of its mean size."}}, "decomposition_in_the_gas": {"method": "Single points in Gaussian bases in our DFT code, on PBE0-D3(BJ) structures, for the single steps that a search with the learned potential OrbMol-v2 found likeliest. Saddles have transition-state theory's rates, and bonds that break without one a ceiling, from rejoining at every collision. The rates are for 10 Pa of the vapour in 100 Pa of N2, and are forward ones alone, so less is lost where the products rejoin. Surfaces, chains and routes of several steps aren't counted, and can be far faster. Against 5 measured rates of silanes' and aluminium alkyls' eliminations at high pressure, the rates were off by a mean factor of 18.1 in ωB97M-V, 19.8 in PBE0-D3(BJ) and 86.0 in r²SCAN-D4. As free-energy barriers, in ωB97M-V, 8 differences between them of over 0.2 eV (0.68 on average) were 29% off, and 100% had the right sign. So ωB97M-V missed our pass mark (tenfold, with differences under 50% off and 85% right in sign). No transition metal's rate was checked, nor the slowing at low pressure. These rates aren't in the simulation.", "CoCl2": {"fastest_at_400_°C": "CoCl2 → CoCl + Cl", "doubts": ["The splitting of Co2Cl4 isn't counted as decomposition. In ωB97M-V, under 0.1% of the formula units in 10 Pa are single CoCl2 at 100 °C, and 99.2% at 400 °C. The total lacks their reactions with each other, and the oligomers' own channels."], "log10 of a ceiling on the calculated channels' forward rate per second at 200, 300 and 400 °C": {"ωB97M-V": [-34.8, -26.1, -20.5], "PBE0-D3(BJ)": [-35.9, -26.8, -21.1], "r²SCAN-D4": [-36.8, -27.6, -21.7], "ωB97M(2)": [-34.3, -25.6, -20.1], "CCSD(T)": [-36.7, -27.6, -21.9]}}, "Al(CH3CH(CH2)CH3)3": {"fastest_at_400_°C": "Al(CH3CH(CH2)CH3)3 → AlH(CH3CH(CH2)CH3)2 + CH3C(CH2)CH3", "doubts": ["Some of these results are doubtful; see the notes after them."], "log10 of the calculated channels' forward rate per second at 200, 300 and 400 °C": {"ωB97M-V": [1.4, 3.6, 5.1], "PBE0-D3(BJ)": [2.2, 4.3, 5.7], "r²SCAN-D4": [3.6, 5.4, 6.4], "ωB97M(2)": [1.1, 3.3, 4.9], "CCSD(T)": [1.1, 3.3, 4.9]}, "notes_on_the_results": {"doubts": ["This molecule is one of the check's. At 140 °C and high pressure, ωB97M-V's rate for single molecules is 280 times too fast."]}}}}, "simulated_growth": {"about": "Simulated every 25 °C. Growth is the metal's atoms a nm² in the last cycle, and counts from 0.15. It's unlimited, as in chemical vapour deposition, if it's over 30 or if a dose of the precursor by itself still deposits over a quarter as much after 200 to 1,900 s of it, on the shared steps, which lack any traps or routes that this cycle's add. That deposit may then still be changing, by tenfold or more. What one reactant deposits otherwise is named at about that share, and etching is a net loss of the metal. Such rates assume an endless supply of gas. Self-limited growth needn't be saturated, since the cycle may clear the residues that stop a reactant by itself. A window is where growth is self-limited, the metal's share of the deposit is within 9 at.% of the film's, the precursor doesn't go on depositing with its residues, and no foreign solid is named. One is named only if it's favoured at the end of every dose (in unlimited growth, of the precursor's), among the elements and the incomplete set of compounds, nearly all binary, that were calculated. The face also has to hold over one atom a nm² of each of its foreign elements, even if only in whole ligands, so a solid may be favoured within a window too. Of several, the one that gains most for each of its atoms is named, though another may be more stable. All four functionals put every checked deposition from a halide, a carbonyl or RuO4 too far uphill, by about half of its enthalpy's mean size, so a lack of growth, or etching, may be false even where they agree.", "doubt": "For this halide the functionals may err downhill. rev-vdW-DF2's enthalpy of 1/2 [CoCl2]2(g) → Co(s) + Cl2(g) at 25 °C is 0.99 eV, 40% under ωB97M-V's 1.66 (which uses the metal's measured sublimation), and optB88-vdW's is near it. So their growth, above all by the precursor alone, may be false or begin too cold. Any metal from the precursor by itself grows at this compound face's rates, though it would soon cover the face, so such growth may be false. AlCl3 leaves as fast as its vapour pressure in the model allows at 50 °C in rev-vdW-DF2; 50 to 75 °C in r²SCAN+rVV10. That rate is an upper bound, and the pressure can be several powers of ten off, so any etching, onset or end of growth there is unsure. In rev-vdW-DF2 CoCl2's dose is over 10,000 times its vapour pressure at 50 to 225 °C, so it would probably just condense there. The model doesn't let it, so any growth there may be false. At 175 °C in r²SCAN+rVV10 the cycles don't settle, but swing, and their mean is given. Such swings need the model's uniform layer, and may not be real.", "rev-vdW-DF2": {"outcomes": {"50 to 250 °C": "self-limited growth, off the film's composition, with solid C favoured", "275 to 650 °C": "no growth of CoAl, with solid C favoured"}, "°C": [100, 150, 200, 250, 300, 350, 400], "Co in a cycle": [8.7, 5.7, 4.0, 3.4, 0, 0, 0], "Al in a cycle": [0.07, 0, 0.042, 0.012, 0, 0, 0], "Co from the precursor alone": [0, 0, 0, 0.029, 0.38, 2.8, 12]}, "r²SCAN+rVV10": {"°C": [100, 150, 200, 250, 300, 350, 400], "Co in a cycle": [7.9, 7.7, 0, 0, 0, 0], "Al in a cycle": [0, 0.0052, 0, 0, 0, 0], "Co from the precursor alone": [0, 0, 0, 0, 0, 0, 0], "still_changing_in_the_last_cycle": "200 °C", "earlier_cycles_that_did_grow_where_the_last_doesn't,_if_ten_or_more": {"250 °C": 17}, "where_the_layer_swings_from_cycle_to_cycle_so_that_the_last_ones'_mean_is_given": "175 °C"}, "optB88-vdW": {"outcomes": {"50 to 300 °C": "self-limited growth, off the film's composition, with solid C favoured", "325 to 650 °C": "no growth of CoAl, with solid C favoured"}, "°C": [100, 150, 200, 250, 300, 350, 400], "Co in a cycle": [3.6, 3.7, 3.4, 3.6, 3.6, 0, 0], "Al in a cycle": [0, 0, 0.0053, 0.041, 0.05, 0, 0], "Co from the precursor alone": [0, 0, 0, 0.0066, 0.065, 0.35, 1.1]}, "RPBE": {"outcomes": {"50 to 425 °C": "no growth of CoAl", "450 to 625 °C": "no growth of CoAl, with solid C favoured", "650 °C": "unlimited growth, off the film's composition, with solid C favoured"}, "°C": [100, 150, 200, 250, 300, 350, 400], "Co in a cycle": [0, 0, 0, 0, 0, 0, 0], "Al in a cycle": [0, 0, 0, 0, 0, 0, 0], "Co from the precursor alone": [-0.088, 0, 0, 0, 0, 0, 0], "at_400_°C_where_the_cycles_give_no_growth": {"left_on_each_nm2": {"Cl*": 4.0, "Co*": 2.0, "C*": 0.23, "CCC*": 0.12}, "most_limiting_step": "2 Cl* → Cl2(g), in the dose and purge of CoCl2. Its barrier on the bare face is 3.88 eV. Made ten times faster both ways, it raises the growth a few cycles later from 0.00029 to 0.0032, the most of 28 tried that pile up no residue. Over the last 20 of 200 more cycles the mean growth is 0.0034 with that haste, and 0.0005 without."}}, "rev-vdW-DF2, if every adsorbate crowds every other": {"50 °C": "no growth of CoAl, with solid AlCl3 favoured", "75 to 100 °C": "no growth of CoAl, with solid CoCl2 favoured", "125 to 200 °C": "no growth of CoAl, with solid C favoured", "225 to 275 °C": "no growth of CoAl", "300 to 475 °C": "unlimited growth, off the film's composition", "500 to 650 °C": "unlimited growth, off the film's composition, with solid C favoured"}, "rev-vdW-DF2, if a metal atom can join or leave the film with one halogen, as at a kink": {"50 to 250 °C": "self-limited growth, off the film's composition, with solid C favoured", "275 to 650 °C": "no growth of CoAl, with solid C favoured"}}, "one_simulated_cycle": {"about": "Cycle 16 of rev-vdW-DF2's simulation at 150 °C, on each nm². Only the largest amounts are given.", "doses": [{"dose": "CoCl2", "gases_given_off_less_taken_up": {"[CoCl2]2(g)": -2.8, "Al(CH3CH(CH2)CH3)Cl2(g)": 1.5, "AlCl3(g)": 0.89, "CH3C(CH2)CH3(g)": 0.11, "CoCl2(g)": -0.11, "C2H2(g)": 0.073, "CH3CCH(g)": 0.054}, "left_after_its_purge": {"CCC*": 5.2, "H*": 4.3, "AlCl3*": 3.1, "Cl*": 0.19}, "change_in_solids": {"Co(s)": 5.7}}, {"dose": "Al(CH3CH(CH2)CH3)3", "gases_given_off_less_taken_up": {"CH3C(CH2)CH3(g)": 11, "Al(CH3CH(CH2)CH3)3(g)": -7.5, "H2(g)": 6.0, "Al(CH3CH(CH2)CH3)2Cl(g)": 4.5, "Al(CH3CH(CH2)CH3)Cl2(g)": 0.49, "CH3CCH(g)": 0.19, "AlCl3(g)": 0.042}, "left_after_its_purge": {"CCC*": 5.3, "H*": 4.4, "AlCl*": 3.9, "Al(CH3CH(CH2)CH3)*": 1.6, "C2H2*": 0.064}, "change_in_solids": {}}]}, "simulated_window_up_to_400_°C": {"rev-vdW-DF2": "none", "r²SCAN+rVV10": "none", "optB88-vdW": "none", "RPBE": "none", "agreement": "No functional has one.", "rev-vdW-DF2, if every adsorbate crowds every other": "none", "rev-vdW-DF2, if a metal atom can join or leave the film with one halogen, as at a kink": "none", "self-limited growth, without the window's other conditions": {"rev-vdW-DF2": "50 to 250 °C", "r²SCAN+rVV10": "50 to 225 °C", "optB88-vdW": "50 to 300 °C", "RPBE": "none"}}}